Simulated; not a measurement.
{"film": "amorphous In–Ga–Zn oxide (In:Ga:Zn = 3:1:1)", "defect": "two H in an oxygen vacancy", "method": "Plane-wave PAW DFT in VASP 6.6.1, with the potentials In_d, Ga_d_GW, Zn, O and H, at 450 eV, in a periodic amorphous cell of about 72 metal atoms, made self-consistent at the one k-point (¼, ¼, ¼). Each run begins with a rough one in PBEsol, which in a charged cell gives a BRMIX warning, as it starts from neutral atoms. Every run is a single point at a structure that r²SCAN relaxed in our DFT code, in a cell that a learned potential had quenched. A defect's structure is a minimum from a search about one site. It needn't be the lowest there, nor its charge the stable one. The cell has one defect for about 100 O, and a uniform background cancels any charge. Its O are matched to the perfect film's by the least movement, which also names any vacant site, and a distance from the defect is from the nearest of that site and its H. r²SCAN and LAK are meta-GGAs, and HSE06 is a screened hybrid. A shift is a core electron's binding energy, as XPS sees it, less its element's mean in the perfect cell. An initial-state shift has no hole, and is that of the depth of r²SCAN's 1s level, for the metals too. A shift with the hole comes from the cost in total energy of taking an electron from one atom's O 1s, In 3d, Ga 2p or Zn 2p shell and out of the cell, while the valence electrons relax, without spin, and the atoms and the other core electrons are held. That cost less the 1s level's depth is set against its mean over eight O, or two atoms of that metal, drawn at random from the perfect cell, and the difference is added to the initial-state shift. A defect's cell is aligned with the perfect one on the levels of the half of the atoms that lie furthest from the defect. The atoms described are any hydroxyl's O, the nearest metal to any H on metal and, where electrons are trapped, the nearby metal or pair of metals whose spheres gain most s electrons in r²SCAN. Beside an H, those must also match the metals that hold the electrons in our DFT code. If that leaves no O or no metal, the most changed one is added, which is that within 4 Å whose 1s level the defect moves most, up or down. In, Ga and Zn count as bonded to O within 2.65, 2.35 and 2.5 Å, and to H within 2.45, 2.2 and 2.25, and H to O within 1.3.", "film's_making": "The film is modelled by 8 cubic, periodic and stoichiometric cells of 168 atoms, with no surface and no hydrogen of their own. A learned potential cooled each from a melt, at 10 K/ps from 1,900 to 700 K, at no pressure. r²SCAN relaxed the cells to zero pressure, though a cube keeps a shear stress of about 1 GPa, and aged them: it put a vacancy (neutral, and +2) or a proton at each O, or a hydride beside each metal atom, relaxed, undid that and relaxed again, and kept any form that was over 0.04 eV lower with no O–O or metal–metal bond. A wider search can still find lower ones. A sputtered or ALD film isn't made so, and its structure may differ.", "known_errors": "An initial-state shift can have the wrong sign beside a defect: in our first 450 or so defects, r²SCAN's hole added 0.4 to 1.0 eV at a hydroxyl, and took 0.3 to 1.0 eV from a metal with trapped electrons, 0.2 ± 0.1 from a hydride's metal and 0.1 ± 0.2 from an O beside a vacancy. Beside a charged defect that was alone, with no free carriers, the shifts would be roughly 0.2 eV higher for each positive charge and lower for each negative one, which can be 100% of them, and that isn't added. The few drawn atoms leave the zero of the shifts with a hole unsure by about 0.04 eV, or 8% of a shift of 0.5 eV. In five defects' cells, a cutoff of 600 eV or four k-points moved r²SCAN's shifts by at most 0.01 eV, or 2% of their mean size. Between gases, such shifts were within about 5% of those of PySCF with all electrons, though each metal had only two or three gases. No larger cell was tried, and no second code has repeated a film.", "lab_check": "Against hydroxyls' measured O 1s shifts in eight crystalline hydroxides and oxyhydroxides, r²SCAN's were 14% (0.16 eV) off on average, mostly too small, which passes our bar of 25%. LAK's and HSE06's were 12% off. In amorphous InGaZnO₄, ZnGa₂O₄ and ZnAl₂O₄, seven separations of O 1s from a metal's line, less the same in that metal's own oxide, were 92% (0.23 eV) off in r²SCAN, which misses that bar, though the sources themselves scatter by 0.1 to 0.3 eV. The shifts of metal–metal bonds in GaSe and InSe had the right sign and were 33% too small, but are too few for a test. No shift at a vacancy or a hydride was checked.", "series": "XPS shifts: pairs of H in oxygen vacancies in amorphous In–Ga–Zn oxide (In:Ga:Zn = 3:1:1)", "cell": {"name": "cell 6, site 84", "atoms_with_no_defect": "In42 Ga14 Zn14 O98", "side_Å": 13.04, "film's_density_g/cm³": 6.27}, "charge": "+2", "hydrogen_is": "one H on metal and a hydroxyl", "metals_about_the_vacant_site_in_the_perfect_film": "In4", "atoms_within_4_Å_of_the_defect_or_described_below,_by_their_numbers_in_this_cell,_xyz_in_Å": "the vacant site: 0.26 -0.27 -0.24; H 167: 0.00 0.00 0.00; H 168: -0.77 -0.18 1.89; O 134: -1.61 0.13 2.27; In 22: -1.35 0.99 -0.75; In 16: 2.00 1.18 -1.21; O 76: 0.16 -0.78 4.09; O 101: -1.47 -2.51 1.22; Ga 46: -1.66 -0.69 4.26; O 84: -1.01 -0.19 -2.54; In 15: 0.13 -1.99 -2.23; In 18: -3.27 -1.10 1.51; In 26: -1.54 2.28 2.74; O 165: 1.71 -0.37 -2.60; O 97: 0.28 2.24 -1.72; O 131: 2.63 1.11 0.65; O 115: 1.51 -2.89 -0.85; O 78: 0.59 2.26 2.93; O 98: -1.27 2.76 0.62; In 36: 0.60 -3.00 1.24; O 105: 2.01 -1.82 2.21; O 136: -3.24 0.06 -0.34; In 4: 1.55 0.79 4.05; O 107: -3.47 -1.19 3.68; O 154: -2.02 1.06 4.89; O 86: -1.81 -2.83 -1.67; Ga 43: 0.05 3.66 -0.49; In 29: 0.29 1.01 -3.75; O 106: -3.75 2.00 2.68; Zn 59: 3.56 -2.31 -1.20", "atoms": [{"line": "O 1s of atom 134", "is": "a hydroxyl's O", "neighbours_(and_how_many_O_each_metal_has)": "Ga at 2.16 Å (5 O), In at 2.20 Å (6 O), In at 2.20 Å (6 O); H at 0.969 Å", "from_the_defect_Å": 0.97, "in_the_perfect_film": "Ga at 2.03 Å (5 O), In at 2.14 Å (6 O), In at 2.16 Å (6 O), In at 2.26 Å (5 O)", "moved_from_there_Å": 0.14, "initial-state_shift_in_r²SCAN_eV": 1.09, "of_which_the_change_from_the_perfect_film_eV": 1.02, "shift_with_the_hole_eV": {"r²SCAN": 1.8, "LAK": 1.92, "HSE06": 1.81}}, {"line": "In 3d of atom 22", "is": "the nearest metal to an H on metal", "neighbours": "O at 2.14, 2.17, 2.25, 2.25 and 2.28 Å; H at 1.84 Å; nearest metal Ga at 3.02 Å", "from_the_defect_Å": 1.84, "in_the_perfect_film": "O at 2.13, 2.14, 2.18, 2.20, 2.22 and 2.26 Å; nearest metal Ga at 3.00 Å", "moved_from_there_Å": 0.09, "initial-state_shift_in_r²SCAN_eV": 0.08, "of_which_the_change_from_the_perfect_film_eV": 0.04, "shift_with_the_hole_eV": {"r²SCAN": -0.05, "LAK": -0.04, "HSE06": -0.08}}], "other_atoms_within_4_Å": {"columns": "the atom (and its neighbours), its distance from the defect in Å, its initial-state shift in r²SCAN, and the change in that from the perfect film, in eV", "rows": ["In 16 (4 O, was 5 O) 2.46 0.48 0.15", "O 76 (In2Ga, was In3Ga) 2.47 -0.34 -0.62", "O 101 (In2Ga) 2.52 0.03 -0.01", "Ga 46 (5 O) 2.58 0.06 -0.19", "O 84 (In3Zn) 2.63 0.01 0.09", "In 15 (5 O, was 6 O) 2.63 0.39 0.45", "In 18 (6 O) 2.68 0.31 0.16", "In 26 (6 O) 2.71 -0.01 0.01", "O 165 (In3Ga) 2.77 0.86 0.23", "O 97 (In3Ga) 2.84 0.53 0.08", "O 131 (In3, was In3Ga) 2.88 0.10 -0.05", "O 115 (In2GaZn, was InGaZn) 2.96 0.64 0.91", "O 78 (In3) 2.98 0.00 0.06", "O 98 (In3Ga) 3.11 0.50 -0.05", "In 36 (6 O, was 5 O) 3.12 0.36 -0.09", "O 105 (In3, was In4) 3.25 -0.49 -0.38", "O 136 (In4) 3.26 0.35 -0.07", "In 4 (5 O, was 6 O) 3.31 0.00 0.03", "O 107 (In2Ga2) 3.39 0.43 0.02", "O 154 (In2GaZn) 3.47 0.50 -0.14", "O 86 (In3Ga) 3.59 0.21 -0.03", "Ga 43 (4 O) 3.69 0.43 0.06", "In 29 (6 O) 3.73 0.05 0.00", "O 106 (In4) 3.77 -0.18 -0.02", "Zn 59 (4 O) 4.00 0.47 0.41"]}, "initial-state_shifts_in_r²SCAN_of_the_cell's_96_O_other_than_a_hydroxyl's": {"mean_change_from_the_perfect_film_of_the_15_within_4_Å_eV": 0.0, "greatest_eV": {"here": 0.86, "at_the_same_sites_in_the_perfect_film": 0.77}, "number_over_+0.8_eV": {"here": 2, "at_the_same_sites_in_the_perfect_film": 0}}, "rough_addition_to_the_shifts_beside_the_defect_if_it_were_alone,_with_no_background_or_free_carriers,_as_a_point_charge_in_the_film's_calculated_static_permittivity_eV": 0.37, "mean_seconds_for_one_hole_on_16_vCPUs,_with_the_last_two_starting_from_r²SCAN's_orbitals": {"the start in PBEsol": 324, "r²SCAN": 556, "LAK": 774, "HSE06": 3258}, "run_times": ["r²SCAN ground state, with core levels and field gradients, in VASP, 2 runs (168 to 169 atoms): 723 to 889 s each on 16 vCPUs (AMD EPYC, Intel Xeon).", "single points with a core hole in r²SCAN, then LAK, then HSE06, in VASP, 2 runs (169 atoms): 4,532 to 5,298 s each on 16 vCPUs (AMD EPYC, Intel Xeon).", "LAK ground state, with core levels and field gradients, in VASP (169 atoms): 642 s on 16 vCPUs (Intel Xeon).", "HSE06 ground state, with core levels and field gradients, in VASP (169 atoms): 3,209 s on 16 vCPUs (Intel Xeon)."]}